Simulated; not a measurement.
{"formula": "Y3Mg3RhCuGa", "space_group": "P-6", "property": "orbital make-up of the electronic states", "method": {"name": "r²SCAN, with Löwdin's projections of the states", "program": "our DFT code", "known_error": "In our tests on 61 crystals, our DFT code and VASP agreed within 0.05 eV on a centre and 1 point on a share nine times in ten, but another choice of orbitals often changes a share by 10 to 60% of itself, and typically moves a centre by 0.1 eV, or by 0.3 for an early metal's d and 0.7 for a metal's p."}, "notes": ["Our DFT code projects the states on free atoms' orbitals, made orthogonal by Löwdin's method, and our own script averages over energy, so counts and shares are approximate.", "A shell's centre is the mean energy of the middle 80% of its filled states, over all its element's atoms, and its marks are the means around their 10% and 90% points. Its count includes its share of the bonds, so a formally empty shell has one too.", "Energies are from the Fermi level, and states are counted down to −12 eV, or −17 for Y 4d, Ga 4s and Ga 4p. A shell may have gaps between its marks, so its centre is a mean and needn't be a level. Weight in a distant band can pull a mark far out, and the centre too.", "Densities of states are of both spins, and are converged to about 5%, except beside narrow peaks and in dips. Those at the Fermi level are averaged over about 0.1 eV, so beside a steep edge they take in its tail.", "The rest of the states lies in shells that aren't named, such as most elements' outer s, or in no orbital, as between the atoms. Most metals' empty p shells aren't projected on, so their neighbours' counts and shares take in part of that weight.", "The d shell of Y is wide enough to take in part of the neighbours' states, so its weight in the filled states and at the Fermi level can be too high."], "values": {"filled_shells": {"Y 4d": {"electrons_per_atom": 2.2, "centre_eV": -1.82, "lower_mark_eV": -4.1, "upper_mark_eV": -0.2}, "Rh 4d": {"electrons_per_atom": 8.5, "centre_eV": -2.4, "lower_mark_eV": -3.1, "upper_mark_eV": -1.5}, "Cu 3d": {"electrons_per_atom": 9.8, "centre_eV": -3.17, "lower_mark_eV": -3.5, "upper_mark_eV": -2.8}, "Ga 4s": {"electrons_per_atom": 1.3, "centre_eV": -6.28, "lower_mark_eV": -7.3, "upper_mark_eV": -3.1}, "Ga 4p": {"electrons_per_atom": 2.9, "centre_eV": -1.73, "lower_mark_eV": -3.9, "upper_mark_eV": -0.4}}, "states_at_the_fermi_level_per_eV_per_atom": 0.73, "mean_states_per_eV_per_atom_in_ranges_from_the_fermi_level": {"−1.5 to 0 eV": 0.54, "−0.3 to 0 eV": 0.62, "0 to 0.3 eV": 0.75, "0 to 1.5 eV": 0.55}, "shares_at_the_fermi_level_percent": {"Y 4d": 56, "Ga 4p": 9, "Rh 4d": 4, "Cu 3d": 1, "the rest": 30}, "states_at_the_fermi_level_per_eV_per_atom_of_its_element": {"Y 4d": 1.22, "Rh 4d": 0.28, "Cu 3d": 0.08, "Ga 4s": 0.026, "Ga 4p": 0.57}}, "structure": {"cell": {"a": 7.534, "c": 3.945}, "sites": [["Y", "3j", 0.3145, 0.0722, 0], ["Mg", "3k", 0.0887, 0.6614, 0.5], ["Rh", "1b", 0, 0, 0.5], ["Cu", "1c", "1/3", "2/3", 0], ["Ga", "1f", "2/3", "1/3", 0.5]], "relaxed_in": "r²SCAN", "starting_structure": "a calculated one from the Open Quantum Materials Database"}, "ground_state": {"method": "r²SCAN", "program": "our DFT code", "energy_above_hull_meV_per_atom": 17, "magnetic_order": "none"}, "notes_on_the_results": {"notes": ["Within 1.5 eV of the Fermi level the density of states, per eV and atom and averaged over about 0.1 eV, is highest (0.94) at the upper end of that range. Within 1.5 eV of the Fermi level it is lowest (0.31) at +0.90 eV."]}, "run_times": {"this_property": ["Our DFT code, r²SCAN single point with density of states (9 atoms, 324 k-points, 1,700-point k-mesh for the density of states): 29 s on 16 vCPUs (AMD EPYC)."]}}